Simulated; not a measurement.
{"formula": "BeSnAsP", "space_group": "I2_12_12_1", "property": "surface energy and band edges", "of": {"face": "(0 0 1)", "terminations": ["2 As, with BeSn at 1.44 Å beneath it as cut", "BeSn, with 2 P at 1.34 Å beneath it as cut"]}, "method": {"name": "r²SCAN on a slab", "program": "dft"}, "notes": ["The cut breaks 6.6 Be–As (2.27 Å) and 6.6 Sn–As (2.59 Å) bonds per nm², for the two new faces together.", "The slab's two sides differ, so its energy and stress are their means, and any pair of numbers is in the order of the terminations.", "The slab is bare and stoichiometric. A learned potential (PET-OMat) chose its cut.", "The values leave out spin–orbit coupling."], "caution": "Some of these results are doubtful; see the notes after them.", "structure": {"cell": {"a": 5.509, "b": 5.508, "c": 11.087}, "sites": [["Be", "4c", 0, 0.25, 0.1321], ["Sn", "4c", 0, 0.25, 0.6268], ["As", "4b", 0.25, 0.443, 0], ["P", "4a", 0.2026, 0, 0.25]], "relaxed_in": "r²SCAN", "starting_structure": "a calculated one from the Open Quantum Materials Database", "slab": {"atoms": 64, "thickness_A": 22.2, "surface_cell": {"a": 7.79, "b": 7.79, "gamma": 90.0}}}, "values": {"mean_surface_energy_J_per_m2": null, "ionisation_energy_eV": null, "electron_affinity_eV": null}, "ground_state": {"method": "r²SCAN", "program": "dft", "energy_above_hull_meV_per_atom": 8, "magnetic_order": "none"}, "notes_on_the_results": {"notes": ["As cut, the slab has an electric field inside, from a polar cut or from charge that passes between its sides, and it wasn't relaxed. Another termination of this face needn't have one. Such a field tilts a slab's levels, and makes its energy depend on its thickness. So its figures are unreliable, and none is given as a value.", "The remaining notes are on the crystal's structure and ground state.", "At its size, the gap in r²SCAN is typically 20 to 40% too narrow, by our tests, and can be under half the real one."], "on_the_method": {"known_error": "None applies, since it gives no value."}}, "run_times": {"this_property": ["The learned potential PET-OMat, first guess at the structure, which DFT may not use (8 atoms): 11 s on 4 vCPUs (AMD EPYC).", "The learned potential PET-OMat, screening and relaxations of candidate slabs, 3 runs (at most 128 atoms): from 67 s (1 face) to 7.4 min (14 faces) on 16 vCPUs (AMD EPYC), summing to 9.9 min.", "r²SCAN relaxation in a fixed cell, 6 runs (cell with vacuum): from 23 s (32 atoms, 8 k-points, 4 steps) to 57 s (64 atoms, 8 k-points, 5 steps) on 16 vCPUs (AMD EPYC), summing to 4.0 min.", "r²SCAN single point, 15 runs: from 11 s (48 atoms, 6 k-points, cell with vacuum) to 91 s (64 atoms, 49 k-points, cell with vacuum) on 16 vCPUs (AMD EPYC), summing to 9.9 min.", "r²SCAN single point, 4 runs: from 19 s (8 atoms, 225 k-points) to 35 s (32 atoms, 6 k-points, cell with vacuum) on 4 vCPUs (AMD EPYC), summing to 1.8 min.", "r²SCAN single point with band energies, 3 runs (cell with vacuum): from 62 s (48 atoms, 18 k-points, bands at 18 k-points) to 2.1 min (64 atoms, 18 k-points, bands at 18 k-points) on 16 vCPUs (AMD EPYC), summing to 4.2 min.", "r²SCAN single point with band energies, 2 runs (8 atoms, bands at 1 k-point): 11 s (5×5×5 k-mesh) and 11 s (128 k-points) on 4 vCPUs (AMD EPYC).", "HSE06 single point with band energies (8 atoms, 5×5×5 k-mesh, bands at 4 k-points): 24 s on 16 vCPUs (AMD EPYC).", "HSE06 single point, 3 runs (cell with vacuum): from 54 s (24 atoms, 9 k-points) to 1.9 min (48 atoms, 6 k-points) on 16 vCPUs (AMD EPYC), summing to 4.0 min.", "Together these used 8.8 vCPU-hours.", "These runs were for 4 cuts of its faces together."]}}